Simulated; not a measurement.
{"formula": "MgNiSi2O6", "space_group": "Pbca", "property": "electric field gradients and quadrupole couplings", "method": {"name": "r²SCAN+U (U = 2.4 eV on Ni)", "program": "our DFT code", "known_error": "In our tests on 74 crystals, none a known magnet or with a U, 83 quadrupole couplings lay typically 10% from the measured ones, but small ones can be far off, and in four salts with nearly degenerate d orbitals Fe's Mössbauer splittings were mostly 1.6 to 3 times too large."}, "notes": ["The gradients are for atoms at rest. Vzz is the tensor's principal value of largest size. A coupling is the size of eQVzz/h, for the isotope's tabulated quadrupole moment Q (Stone, IAEA, INDC(NDS)-0833, 2021). A site's number counts its element's sites in the structure's order.", "The gradient at Ni is less sure than the known error says. In our repeats of gradients over 0.3 × 10²¹ V/m² that passed our other checks, our DFT code's and VASP's sizes differed by over a quarter at 17 of 48 sites of Ni and 12 of 44 of Ir, against 4% of all others.", "The gradients are those of the magnetic state, whose order, uneven filling of the orbitals or slight distortion can give a site a gradient or an asymmetry that the structure's symmetry forbids. Where it makes a site's atoms differ, the largest is given. An NQR line leaves out the hyperfine field of that order, which would split it.", "The remaining notes are on the crystal's structure and ground state.", "In our tests on oxides of divalent Mn or Ni, the gap in r²SCAN with a U was mostly too narrow, by up to 1.8 eV.", "r²SCAN+U can choose the wrong magnetic order, or give one to a crystal that really has none."], "caution": "Some of these results are doubtful; see the notes after them.", "values": {"sites": {"Mg": {"Vzz_1e21_V_per_m2": 0.47, "asymmetry": 0.82, "Vzz_axis": "at 61° to its shortest bond (to O)", "isotope": "25Mg", "quadrupole_coupling_size_MHz": 2.25, "highest_NQR_line_MHz": 0.614}, "Ni": {"Vzz_1e21_V_per_m2": -9.03, "asymmetry": 0.26, "isotope": "61Ni", "quadrupole_coupling_size_MHz": 35.4, "highest_NQR_line_MHz": 17.9}, "Si1": {"Vzz_1e21_V_per_m2": -3.43, "asymmetry": 0.59}, "Si2": {"Vzz_1e21_V_per_m2": -3.86, "asymmetry": 0.11}, "O1": {"Vzz_1e21_V_per_m2": 5.18, "asymmetry": 0.67, "isotope": "17O", "quadrupole_coupling_size_MHz": 3.21, "highest_NQR_line_MHz": 0.896}, "O2": {"Vzz_1e21_V_per_m2": 5.11, "asymmetry": 0.97, "isotope": "17O", "quadrupole_coupling_size_MHz": 3.17, "highest_NQR_line_MHz": 0.841}, "O3": {"Vzz_1e21_V_per_m2": 8.14, "asymmetry": 0.93, "isotope": "17O", "quadrupole_coupling_size_MHz": 5.04, "highest_NQR_line_MHz": 1.35}, "O4": {"Vzz_1e21_V_per_m2": 7.19, "asymmetry": 0.9, "isotope": "17O", "quadrupole_coupling_size_MHz": 4.45, "highest_NQR_line_MHz": 1.2}, "O5": {"Vzz_1e21_V_per_m2": 5.88, "asymmetry": 0.87, "isotope": "17O", "quadrupole_coupling_size_MHz": 3.64, "highest_NQR_line_MHz": 0.983}, "O6": {"Vzz_1e21_V_per_m2": 5.14, "asymmetry": 0.61, "isotope": "17O", "quadrupole_coupling_size_MHz": 3.18, "highest_NQR_line_MHz": 0.899}}}, "structure": {"cell": {"a": 5.169, "b": 18.217, "c": 8.807}, "sites": [["Mg", "8c", 0.1343, 0.1234, 0.1539], ["Ni", "8c", 0.1448, 0.1233, 0.5095], ["Si", "8c", 0.052, 0.7282, 0.658], ["Si", "8c", 0.2071, 0.0273, 0.8368], ["O", "8c", 0.0347, 0.6832, 0.1597], ["O", "8c", 0.0443, 0.6891, 0.4958], ["O", "8c", 0.0987, 0.553, 0.6948], ["O", "8c", 0.1675, 0.1972, 0.7233], ["O", "8c", 0.1858, 0.5669, 0.9852], ["O", "8c", 0.2023, 0.562, 0.338]], "relaxed_in": "r²SCAN+U (U = 2.4 eV on Ni)", "starting_structure": "a calculated one from the Materials Project"}, "ground_state": {"method": "r²SCAN+U", "program": "our DFT code", "energy_above_hull_meV_per_atom": 12, "magnetic_order": "antiferromagnetic", "kind_of_order_is_decided_in_this_method": false}, "notes_on_the_results": {"notes": ["Where the asymmetry is near 1, Vzz's sign and axis say little.", "The remaining notes are on the crystal's structure and ground state.", "The magnetic order is undecided, since the lowest states are too close to rank with confidence.", "The gap depends on the order: in r²SCAN+U and on the same k-points, another state, with a net moment of 0.5 μB per formula unit, has a gap that is 0.13 eV narrower."]}, "run_times": {"this_property": ["Our DFT code, r²SCAN+U single point with electric field gradients (80 atoms, 60 k-points, spin-polarised): 6.5 min on 16 vCPUs (AMD EPYC)."]}}